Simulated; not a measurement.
{"formula": "Ca3RhSn", "space_group": "Fmmm", "property": "Bader charges", "method": {"name": "r²SCAN, with Bader's analysis of the density", "program": "our DFT code", "known_error": "In our tests on over 100 crystals, our DFT code's and VASP's mean charges of an element differed by 0.01 e in the median, and by about 0.3 e at most, in perchlorates, where our DFT code's match a calculation with all the electrons."}, "notes": ["A Bader charge is not an oxidation state: in a salt it's usually smaller, and in an alloy it also counts how the atoms share the space.", "Our own script averages the atoms' charges, and gives any maximum of the density on a bond between two like atoms of a non-metal or metalloid to those atoms.", "Electrons between the atoms, as in an electride, count as an atom's unless the density has a maximum there.", "The values leave out spin–orbit coupling."], "values": {"mean_charges_e": {"Ca": 1.27, "Rh": -2.05, "Sn": -1.76}, "mean_basin_volumes_Å3": {"Ca": 15.7, "Rh": 37.9, "Sn": 47.3}}, "structure": {"cell": {"a": 6.716, "b": 9.718, "c": 16.228}, "sites": [["Ca", "8i", 0, 0, 0.1996], ["Ca", "16m", 0, 0.1966, 0.392], ["Rh", "8f", 0.25, 0.25, 0.25], ["Sn", "8g", 0.2085, 0, 0]], "relaxed_in": "r²SCAN", "starting_structure": "a calculated one from the Alexandria database"}, "ground_state": {"method": "r²SCAN", "program": "our DFT code", "energy_above_hull_meV_per_atom": 97, "magnetic_order": "none"}, "run_times": {"this_property": ["Our DFT code, r²SCAN single point with Bader charges (10 atoms, 300 k-points): 43 s on 4 vCPUs (Intel Xeon)."]}}